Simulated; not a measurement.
{"formula": "SrCa2P2", "space_group": "P-3m1", "property": "point defect", "of": {"defect": "P vacancy"}, "method": {"name": "DD-RSH-CAM supercell at one k-point, with the atoms held where r²SCAN+rVV10 left them after a search in PBEsol, and corrected for its size", "program": "VASP 6.6.1, with our DFT code for the band gap and the permittivities, and pydefect 0.10.1 for the correction", "known_error": "Seven anion vacancies' levels were 0.2 eV from measured ones on average."}, "notes": ["Charges from +3 to +1 were calculated, in a supercell of 50 atoms whose images lie 11.0 Å apart. There, at one mean-value k-point, away from Γ, VASP relaxed seven defect structures with PBEsol, and then, with r²SCAN+rVV10, the best at each charge that the defect held. A relaxation stops, often at its first step in the second functional, once it is predicted to gain under 4 meV more in the first or 8 meV in the second, and that gain is counted. One that runs out of steps may have up to 50 meV left. The size correction (after Kumagai and Oba) uses a static permittivity of 12.0 to 14.9 by axis.", "Only the nearest neighbours are listed, so longer bonds may be left out.", "The remaining notes are on the crystal's structure and ground state.", "The gap in r²SCAN+rVV10 is typically 20 to 30% too narrow, by our tests."], "caution": "Some of these results are doubtful; see the notes after them.", "structure": {"cell": {"a": 4.689, "c": 7.435}, "sites": [["Sr", "1a", 0, 0, 0], ["Ca", "2d", "1/3", "2/3", 0.3532], ["P", "2d", "1/3", "2/3", 0.7555]], "relaxed_in": "r²SCAN+rVV10", "starting_structure": "a calculated one from the Alexandria database"}, "values": {"host_band_gap_eV": 2.68, "stable_charges": [3, 2, 1, 0], "further_charges_may_be_stable": true, "transition_levels": [{"charges": "+3/+2", "above_valence_band_eV": 0.13, "below_conduction_band_eV": 2.55}, {"charges": "+2/+1", "above_valence_band_eV": 1.09, "below_conduction_band_eV": 1.59}, {"charges": "+1/0", "above_valence_band_eV": null, "below_conduction_band_eV": null}]}, "ground_state": {"method": "r²SCAN+rVV10", "program": "our DFT code", "energy_above_hull_meV_per_atom": 0, "magnetic_order": "none"}, "notes_on_the_results": {"notes": ["VASP then ran DD-RSH-CAM on three of the defect's structures and on the perfect cell, with the atoms held. Those are the states that were stable in r²SCAN or might become so, and the hybrid hasn't tested any other charge. The valence-band top is the perfect cell's highest level, moved by r²SCAN's step from its k-point to the true top, and the gap of 2.7 eV is DD-RSH-CAM's by our DFT code. DD-RSH-CAM's share of exact exchange falls from 100% at short range to 16% at long range, which is the inverse of the crystal's electronic permittivity, and is half way between at 0.4 Å.", "As the Fermi level rises through the gap, the defect's charge goes from +3 to +2, then +1, then 0. (+3/+2) lies 0.13 eV above the valence-band top and 2.55 eV below the conduction-band bottom. (+2/+1) lies 1.09 eV above the valence-band top and 1.59 eV below the conduction-band bottom. (+1/0) isn't settled: at a charge of 0, its electron might trap itself in so polar a crystal, and no distortion that would trap it was calculated. It isn't known whether the defect can turn negative.", "Counting from the valence-band top, the study from r²SCAN+rVV10's energies, in HSE06's gap of 2.3 eV, has (+2/+1) at 0.95 eV; (+1/0) not settled. That puts (+2/+1) 1.37 eV below HSE06's conduction-band bottom.", "At a charge of +3, one Ca atom nearby moves 1.1 Å away from the site, and then has 4 P at 2.76 to 3.13 Å. At a charge of +2, with one unpaired electron and 48% of the atoms' spin on three Ca and two P, one Ca atom nearby moves 1.0 Å away from the site, and then has 4 P at 2.75 to 3.25 Å. At a charge of +1, its 4 nearest Ca (at first 2.83 to 2.99 Å away) move by up to 0.3 Å outwards and 0.1 Å inwards, and its 3 nearest Sr (at first 3.26 Å away) move about 0.15 Å outwards.", "That near the valence-band top, and at so high a charge, (+3/+2) may not lie in the gap at all, given the error of the correction for the cell's size."]}, "run_times": {"this_property": ["Our DFT code, r²SCAN DFPT permittivity and Born charges with their ground state (5 atoms, 144 k-points, further k-points of its own for the field's response): 12 s on 4 vCPUs (AMD EPYC).", "Our DFT code, RPA@r²SCAN dielectric matrix at one q-point with its ground state (5 atoms, 9 k-points, 1,271 empty bands, 150 eV screening cutoff): 33 s on 16 vCPUs (Intel Xeon).", "Our DFT code, DD-RSH-CAM single point (5 atoms, 75 k-points): 11 s on 16 vCPUs (Intel Xeon).", "Our DFT code, DD-RSH-CAM's screened stand-in single point with band energies (5 atoms, 75 k-points, bands at 4 k-points): 25 s on 16 vCPUs (AMD EPYC).", "Our DFT code, r²SCAN single point, 2 runs (5 atoms): 5 s (75 k-points) and 7 s (320 k-points) on 4 vCPUs (AMD EPYC).", "Our DFT code, r²SCAN single point with band energies, 2 runs (5 atoms, 75 k-points): 5 s (bands at 21 k-points) and 9 s (bands at 68 k-points) on 4 vCPUs (AMD EPYC).", "Our DFT code, HSE06 single point with band energies (5 atoms, 75 k-points, bands at 4 k-points): 29 s on 16 vCPUs (AMD EPYC).", "Our DFT code, r²SCAN single point with band energies (5 atoms, 144 k-points, bands at 4 k-points): 7 s on 4 vCPUs (AMD EPYC).", "Our DFT code, r²SCAN DFPT Γ-point phonons, permittivity and Born charges with their ground state (5 atoms, 144 k-points, further k-points of its own for the field's response): 12 s on 16 vCPUs (AMD EPYC).", "pydefect, finite-size charge corrections, 13 runs: 2 to 3 s each on 4 vCPUs (AMD EPYC), summing to 30 s.", "Its runs, timed or not, include those on the perfect crystal, and the semilocal search for the defect's structures."]}}